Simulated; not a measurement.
{"formula": "GeOSe", "space_group": "I2_12_12_1", "property": "relaxed structure and formation energy", "method": {"name": "r²SCAN", "program": "dft", "known_error": "On oxides and halides in our tests, it missed measured formation enthalpies by 0.07 eV per atom and volumes by 1% on average. Its competing phases and elements may have used any of our builds. Put on one zero, their energies agreed within 0.13 meV per atom in nine of ten, but about one magnetic run in fifty ended in another state."}, "notes": ["A learned potential took the relaxation's first steps, and DFT finished it. No distortion of lower symmetry was looked for, except any that an order of spins or orbitals brings, so the crystal may be unstable against one.", "The hull is built from a list of measured and predicted phases of these elements, in the same method. Most of those were relaxed by a learned potential and then loosely by DFT, which in a few left the potential's cell as it was.", "The gap in r²SCAN is typically 20 to 30% too narrow, by our tests."], "structure": {"cell": {"a": 4.954, "b": 6.186, "c": 8.717}, "sites": [["Ge", "4c", 0, 0.25, 0.1164], ["O", "4b", 0.25, 0.3751, 0], ["Se", "4a", 0.2657, 0, 0.25]], "relaxed_in": "r²SCAN", "before_relaxation": {"source": "a calculated one from the Alexandria database", "space_group": "I2_12_12_1", "cell": {"a": 5.042, "b": 6.302, "c": 8.799}, "sites": [["Ge", "4c", 0, 0.25, 0.1162], ["O", "4b", 0.25, 0.3752, 0], ["Se", "4a", 0.2638, 0, 0.25]]}}, "values": {"formation_energy_eV_per_atom": -0.944, "energy_above_hull_meV_per_atom": 123, "cohesive_energy_eV_per_atom": 4.03, "band_gap_eV": 1.86, "gap_is_direct": false, "least_direct_gap_eV": 2.5, "density_g_per_cm3": 4.17, "volume_Å3_per_atom": 22.26, "magnetic_order": "none", "dimensions_of_bonding": 3, "is_polar": false, "nearest_neighbours_Å": {"Ge–O": 1.78, "Ge–Se": 2.34}, "neighbours": {"Ge": "2 O at 1.78 Å (110° apart) and 2 Se at 2.34 Å [GeO₂Se₂ tetrahedron, angles 100 to 120°]", "O": "2 Ge at 1.78 Å (128° apart)", "Se": "2 Ge at 2.34 Å (112° apart)"}, "shortest_distances_of_other_pairs_Å": {"Ge–Ge": 3.2}, "lowest_mixture_of_other_formulas": [{"formula": "GeO2", "space_group": "P4_2/mnm", "share_of_atoms": 0.5, "formation_energy_eV_per_atom": -1.818, "structure_is_from": "the Materials Project"}, {"formula": "GeSe2", "space_group": "P2_1/c", "share_of_atoms": 0.5, "formation_energy_eV_per_atom": -0.317, "structure_is_from": "the Materials Project"}], "energy_above_that_mixture_meV_per_atom": 123}, "notes_on_the_results": {"notes": ["Through its 2 O and 2 Se, Ge shares corners with 4 Ge (Ge–O/Se–Ge 112 to 128°).", "The formation energy is relative to diamond Ge, O₂ molecules and trigonal Se.", "Another structure of this formula, one from Alexandria in space group P2_1/c, whose strongest bonds, judged by their lengths, form layers, lies 50 meV per atom below the crystal. That structure has a formation energy of −0.994 eV per atom and 23.1 Å³ per atom, and is listed with 12 atoms in its primitive cell. On its own mesh of k-points, that structure's gap is 2.5 eV in r²SCAN.", "No moments survive from a start with parallel spins.", "The band gap is indirect, from the zone-boundary point k = (0, 0, 1) to Γ. The least direct gap lies at Γ. Here k is in the reciprocal axes of the conventional cell."]}, "run_times": {"relaxation_and_ground_state": ["The learned potential PET-MAD, first guess at the structure, which DFT may not use (6 atoms): 12 s on 4 vCPUs (AMD EPYC).", "r²SCAN single point, 2 runs (6 atoms): 7 s (72 k-points, spin-polarised) and 8 s (288 k-points) on 4 vCPUs (Intel Xeon).", "r²SCAN relaxation (6 atoms, 72 k-points, 6 steps): 8 s on 4 vCPUs (Intel Xeon).", "r²SCAN single point with band energies, 2 runs (6 atoms, 72 k-points): 7 s (bands at 8 k-points) and 8 s (bands at 102 k-points) on 4 vCPUs.", "Together these used 3.3 vCPU-minutes."]}}